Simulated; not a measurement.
{"formula": "Rb2KOsO4", "space_group": "I4/mmm", "property": "magnetic ordering temperature, exchange couplings and magnons", "method": {"name": "r²SCAN fit to collinear orders' energies, with a classical Monte Carlo", "program": "The DFT code and UppASD 6.0.2", "known_error": "On insulators in our tests, it came within a quarter of the measured ordering temperature for 8 of 17, and was mostly too high."}, "notes": ["These values belong to the calculated collinear order, which may well not be the real one, and another order would have others.", "The couplings are from the energies of collinear orders, with the relaxed crystal held. 14 runs were made, in cells of up to 32 atoms. The k-meshes have 32 to 72 points. The order's distortion, which is averaged out of the structure, is left out of these runs too. It lowers the calculated order, so the model can understate that order's stability and its ordering temperature.", "The Curie–Weiss temperature is much rougher than an ordering temperature, and can have the wrong sign where couplings compete.", "With the same couplings, quantum spins S would have mean-field and Curie–Weiss temperatures (S + 1)/S times as large as these classical ones.", "The values leave out spin–orbit coupling.", "The remaining notes are on the crystal's structure and ground state.", "The magnetic orders were compared without spin–orbit coupling, which is strong on Os, and can change which is lowest.", "r²SCAN can choose the wrong magnetic order, or give one to a crystal that really has none."], "caution": "Some of these results are doubtful; see the notes after them.", "values": {"neel_temperature_K": null}, "structure": {"cell": {"a": 6.399, "c": 7.545}, "sites": [["Rb", "4d", 0, 0.5, 0.25], ["K", "2a", 0, 0, 0], ["Os", "2b", 0, 0, 0.5], ["O", "8h", 0.2969, 0.2969, 0]], "relaxed_in": "r²SCAN", "starting_structure": "a calculated one, made by putting other elements into a structure from the Materials Project or the Crystallography Open Database and relaxing it with the learned potential PET-OMat"}, "ground_state": {"method": "r²SCAN", "program": "dft", "energy_above_hull_meV_per_atom": 0, "magnetic_order": "antiferromagnetic", "kind_of_order_is_decided_in_this_method": false}, "notes_on_the_results": {"notes": ["Those differ slightly, which adds to the error of any difference between the runs, and can by itself fail a check.", "The fit is too poor for any of the figures below to be given as a value. Such a misfit comes from couplings of more than two spins, from orbitals that are filled differently in different orders, or from longer couplings than could be fitted.", "They are fitted to E = −Σ J e·e over pairs of unit vectors, so a positive J favours parallel spins. There are 4 couplings, out to 9.1 Å, which take in those of longer bonds. Of the couplings, 3 are too small to tell from none, and taken as none. The fit misses the energies by 3.6 meV per spin, where those energies span 13 meV per spin. The spins are Os 1.0 μB, as their shares of the net moment when all are parallel.", "The chief couplings in meV, each with the first atom's number of such neighbours and how their spins lie: Os–Os +0.77 (8 at 5.89 Å, half opposed).", "All of one atom's couplings add up to: Os 0.00 meV. In such a sum each counts as positive where it favours this order. In the model, parallel spins lie 3.1 meV per spin below this order, with the structure held.", "Cooled in UppASD, the model ends in another collinear order, 3.1 meV per spin below this order. In that state the Os–Os pairs at 5.89 Å that are opposed in this order have a mean cosine of +1.00. The gain is under twice what the fit misses its own energies by, so it doesn't show which state is really lower.", "In a classical Monte Carlo (UppASD) the cooled state orders at 18 K, against 24 K in mean field. That state isn't the collinear order that was calculated. The Curie–Weiss temperature is +24 K for these classical spins.", "The remaining notes are on the crystal's structure and ground state.", "The magnetic order is undecided, since the lowest states are too close to rank with confidence.", "The gap depends on the order: in r²SCAN and on the same k-points, another state, with a net moment of 1.0 μB per formula unit, has a gap that is 0.10 eV narrower.", "A distortion to a lower symmetry strains the crystal by up to 0.7% and shifts atoms by up to 0.03 Å, which is averaged out in the structure that is given.", "Without a U, the gap in r²SCAN of a compound with moments on an open d shell can be several times too narrow."]}, "run_times": {"this_property": ["r²SCAN single point, 4 runs (16 atoms, spin-polarised): from 30 s (64 k-points) to 83 s (72 k-points) on 4 vCPUs (Intel Xeon), summing to 3.9 min.", "r²SCAN single point, 5 runs (32 atoms, 32 k-points, spin-polarised): 17 to 54 s each on 16 vCPUs, summing to 2.6 min.", "r²SCAN single point, 5 runs (spin-polarised): from 10 s (16 atoms, 64 k-points) to 62 s (32 atoms, 32 k-points) on 16 vCPUs, summing to 2.1 min.", "UppASD, classical Heisenberg Monte Carlo temperature scan with the model's ground state (2 spins and 8 couplings per cell, supercells of some thousands of spins): 25 s on 16 vCPUs (AMD EPYC).", "Together these used 97 vCPU-minutes."]}}